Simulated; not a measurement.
{"formula": "AgCuPdF6", "space_group": "P4_2nm", "property": "plasma frequency and Fermi velocity", "method": {"name": "r²SCAN+U (U = 3 eV on Cu)", "program": "The DFT code and BoltzTraP2 26.3.1", "known_error": "In our tests on 28 metals, its plasma frequencies missed the measured ones by 13% in the median and were mostly too high, most of all in the magnets Fe and FeSn, at 1.7 and 2.6 times the measured."}, "notes": ["BoltzTraP2 interpolated the bands from 228 irreducible k-points. The sums over the Fermi surface are at 300 K, without spin–orbit coupling. The plasma frequency is Drude's, unscreened. All electrons are taken to have one mean free path λ, which isn't calculated. Correlations that make electrons heavier are left out.", "These figures depend on the U, and this method can leave a real Mott insulator metallic.", "These are the figures of the magnetic order that is given, and can change much with that order.", "The remaining notes are on the crystal's structure and ground state.", "r²SCAN+U can choose the wrong magnetic order, or give one to a crystal that really has none."], "caution": "Some of these results are doubtful; see the notes after them.", "values": {"plasma_frequency_eV": 1.31, "rms_fermi_velocity_1e5_m_per_s": 2.06, "resistivity_times_mean_free_path_1e-16_ohm_m2": 61.7, "lowest_plasma_frequency_eV": 0.53, "highest_plasma_frequency_eV": 1.56, "resistivity_times_mean_free_path_along_best_axis_1e-16_ohm_m2": 43.7, "resistivity_times_mean_free_path_along_worst_axis_1e-16_ohm_m2": 353, "spin_polarisation_of_current_percent": 100}, "structure": {"cell": {"a": 4.838, "c": 10.147}, "sites": [["Ag", "2a", 0, 0, 0], ["Cu", "2a", 0, 0, 0.3339], ["Pd", "2a", 0, 0, 0.6729], ["F", "4c", 0.1864, 0.1864, 0.5043], ["F", "4c", 0.2047, 0.2047, 0.1821], ["F", "4c", 0.223, 0.223, 0.8247]], "relaxed_in": "r²SCAN+U (U = 3 eV on Cu)", "starting_structure": "a calculated one from the Alexandria database"}, "ground_state": {"method": "r²SCAN+U", "program": "dft", "energy_above_hull_meV_per_atom": 65, "magnetic_order": "ferrimagnetic"}, "notes_on_the_results": {"notes": ["The plasma frequency is 1.56 eV in the ab plane and 0.53 along c, with a root mean square of 1.31.", "The resistivity times λ is 43.7 × 10⁻¹⁶ Ω m² in the ab plane and 353 along c, with a harmonic mean of 61.7.", "The mean plasma frequency is 0.00 eV for the spin of the positive moments and 1.31 eV for the spin of the negative moments, which add in squares. In these sums the two spins have 0.00 and 0.20 states per eV and atom. With one relaxation time, the current's spin polarisation is 100%, in favour of the spin of the negative moments.", "In this method it has few carriers, whose number rests on a slight overlap of the bands, so these figures are only rough.", "The remaining notes are on the crystal's structure and ground state.", "The crystal comes out as a metal with its U, which suits insulators: a U favours moments, and an order of charges or orbitals that would open a gap can be missed."]}, "run_times": {"this_property": ["r²SCAN+U single point with band energies, 5 runs (18 atoms, 400 k-points, spin-polarised): from 40 s (bands at 40 k-points) to 1.9 min (bands at 320 k-points) on 16 vCPUs (AMD EPYC), summing to 6.1 min.", "BoltzTraP2, band interpolation and Boltzmann transport, 3 runs (18 atoms): from 3 s (5 bands, 40 irreducible k-points) to 3 s (6 bands, 228 irreducible k-points) on 4 vCPUs (AMD EPYC), summing to 9 s.", "Together these used 98 vCPU-minutes."]}}